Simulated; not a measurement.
{"material": "amorphous In₀.₇La₀.₃O₁.₅ on 4H-SiC", "family": "amorphous insulators on GaN and silicon carbide", "design": {"channel": "4H-SiC", "host": "In", "guest": "La", "share": 0.3, "nitrogen": 0}, "what": "one periodic stack of amorphous In₀.₇La₀.₃O₁.₅ and 4H-SiC(0001), with two interfaces", "formula": "In28La12C120H24O72Si120", "method": "Quenched from the melt with the learned potential PET-MAD, and partly relaxed in r²SCAN with the channel's inner planes held. The barriers use this stack's line-up, HSE06 edges for the channel, and dielectric-dependent PBE0 edges for the vibrating glass. The channel is two mirrored halves, whose backs are capped with hydrogen and face each other across a gap.", "check_against_measurements": {"summary": "Barriers for holes were compared with 18 photoemission values from three groups, mostly of simple oxides on GaN. A change of insulator within one group's values was 0.63 eV off, against 1.03 eV for predicting no change, but among the metal oxides alone it was hardly better than predicting no change. Barriers for electrons failed the same check (1.6 eV off, no better than no change), and oxynitrides, the interface's own dipole and the other properties are unchecked.", "properties": {"barrier for holes": {"bar": "missed, with an error in a change of 0.63 eV, where 0.5 was allowed and predicting no change gives 1.03", "least_change_taken_as_resolved": "0.65 eV"}}, "failed": {"barrier for electrons": "an error in a change of 1.63 eV, against a bar of 0.50 and 1.60 for predicting no change"}}, "known_limit": "Against 12 measured cases on GaN and SiC, ten of this method's conduction edges were within about 0.8 eV, as often high as low. MgO's was about 3 eV too low, and that of an oxide of Al and Ti 1.5 eV too high. So a change in the barrier for electrons between insulators was no better than predicting none.", "caveats": ["By our own rule, a cell is partly crystallised if its cations' strongest Bragg peak is over half a perfect crystal's. Glassy ones have 0.15 to 0.4 of it, and some lie between.", "The hybrid's gaps of these glasses can miss those of real films by about 2 eV either way. Silica's is 9.9 eV against a measured 8.9 (Afanas'ev and Stesmans, 2000), and MgO's barriers on GaN are 2.3 eV for holes and 0.1 for electrons, against a measured 1.2 and 2.8 (Supardan and colleagues, 2019)."], "quench_ps": 13.8, "partly_crystallised": false, "strongest_bragg_peak_of_the_cations": 0.317, "barriers_ev": {"electrons": -2.286, "holes": 2.472}, "r2scan_gap_at_one_k_point_ev": 0.435, "largest_force_left_ev_angstrom": 0.522, "structure_from_learned_potential": {"lattice_angstrom": [[9.228, 5.328, 0.0], [-9.228, 5.328, 0.0], [0.0, 0.0, 45.821]], "sites_fractional": [["Si", 0.9967, 0.5025, 0.5986], ["Si", 0.1645, 0.8372, 0.5996], ["Si", 0.0006, 0.0036, 0.5994], ["Si", 0.1642, 0.336, 0.5995], ["Si", 0.3329, 0.6702, 0.5981], ["Si", 0.3332, 0.1705, 0.5994], ["Si", 0.4997, 0.5025, 0.5974], ["Si", 0.6643, 0.8402, 0.5979], ["Si", 0.495, 0.0017, 0.5978], ["Si", 0.662, 0.3336, 0.5975], ["Si", 0.8307, 0.6715, 0.5977], ["Si", 0.8305, 0.1685, 0.5985], ["C", 0.1639, 0.6696, 0.585], ["C", 0.3291, 0.0029, 0.5846], ["C", 0.1667, 0.17, 0.5852], ["C", 0.3314, 0.5012, 0.5845], ["C", 0.4981, 0.8367, 0.5836], ["C", 0.4973, 0.3343, 0.584], ["C", 0.6648, 0.6719, 0.5841], ["C", 0.8344, 0.0039, 0.5847], ["C", 0.665, 0.1682, 0.5841], ["C", 0.8304, 0.5022, 0.5844], ["C", 0.9992, 0.837, 0.5845], ["C", 0.9978, 0.3361, 0.5848], ["Si", 0.166, 0.6673, 0.5437], ["Si", 0.332, 0.0004, 0.5436], ["Si", 0.1668, 0.1672, 0.5439], ["Si", 0.3327, 0.4999, 0.5435], ["Si", 0.4997, 0.8337, 0.5431], ["Si", 0.499, 0.3329, 0.5432], ["Si", 0.6663, 0.6678, 0.5432], ["Si", 0.8338, 0.0007, 0.5435], ["Si", 0.6666, 0.1668, 0.5433], ["Si", 0.833, 0.5003, 0.5434], ["Si", 0.0002, 0.8343, 0.5436], ["Si", 0.9997, 0.3338, 0.5437], ["C", 0.1667, 0.5, 0.5295], ["C", 0.3333, 0.8333, 0.5295], ["C", 0.1667, 1.0, 0.5295], ["C", 0.3333, 0.3333, 0.5295], ["C", 0.5, 0.6667, 0.5295], ["C", 0.5, 0.1667, 0.5295], ["C", 0.6667, 0.5, 0.5295], ["C", 0.8333, 0.8333, 0.5295], ["C", 0.6667, 1.0, 0.5295], ["C", 0.8333, 0.3333, 0.5295], ["C", 0.0, 0.6667, 0.5295], ["C", 0.0, 0.1667, 0.5295], ["Si", 0.1667, 0.5, 0.4882], ["Si", 0.3333, 0.8333, 0.4882], ["Si", 0.1667, 1.0, 0.4882], ["Si", 0.3333, 0.3333, 0.4882], ["Si", 0.5, 0.6667, 0.4882], ["Si", 0.5, 0.1667, 0.4882], ["Si", 0.6667, 0.5, 0.4882], ["Si", 0.8333, 0.8333, 0.4882], ["Si", 0.6667, 1.0, 0.4882], ["Si", 0.8333, 0.3333, 0.4882], ["Si", 0.0, 0.6667, 0.4882], ["Si", 0.0, 0.1667, 0.4882], ["C", 0.1667, 0.6667, 0.4744], ["C", 0.3333, 0.0, 0.4744], ["C", 0.1667, 0.1667, 0.4744], ["C", 0.3333, 0.5, 0.4744], ["C", 0.5, 0.8333, 0.4744], ["C", 0.5, 0.3333, 0.4744], ["C", 0.6667, 0.6667, 0.4744], ["C", 0.8333, 0.0, 0.4744], ["C", 0.6667, 0.1667, 0.4744], ["C", 0.8333, 0.5, 0.4744], ["C", 0.0, 0.8333, 0.4744], ["C", 0.0, 0.3333, 0.4744], ["Si", 0.1667, 0.6667, 0.4332], ["Si", 0.3333, 0.0, 0.4332], ["Si", 0.1667, 0.1667, 0.4332], ["Si", 0.3333, 0.5, 0.4332], ["Si", 0.5, 0.8333, 0.4332], ["Si", 0.5, 0.3333, 0.4332], ["Si", 0.6667, 0.6667, 0.4332], ["Si", 0.8333, 0.0, 0.4332], ["Si", 0.6667, 0.1667, 0.4332], ["Si", 0.8333, 0.5, 0.4332], ["Si", 0.0, 0.8333, 0.4332], ["Si", 0.0, 0.3333, 0.4332], ["C", 1.0, 0.5, 0.4196], ["C", 0.1667, 0.8333, 0.4196], ["C", 0.0, 0.0, 0.4196], ["C", 0.1667, 0.3333, 0.4196], ["C", 0.3333, 0.6667, 0.4196], ["C", 0.3333, 0.1667, 0.4196], ["C", 0.5, 0.5, 0.4196], ["C", 0.6667, 0.8333, 0.4196], ["C", 0.5, 1.0, 0.4196], ["C", 0.6667, 0.3333, 0.4196], ["C", 0.8333, 0.6667, 0.4196], ["C", 0.8333, 0.1667, 0.4196], ["Si", 1.0, 0.5, 0.3783], ["Si", 0.1667, 0.8333, 0.3783], ["Si", 0.0, 0.0, 0.3783], ["Si", 0.1667, 0.3333, 0.3783], ["Si", 0.3333, 0.6667, 0.3783], ["Si", 0.3333, 0.1667, 0.3783], ["Si", 0.5, 0.5, 0.3783], ["Si", 0.6667, 0.8333, 0.3783], ["Si", 0.5, 1.0, 0.3783], ["Si", 0.6667, 0.3333, 0.3783], ["Si", 0.8333, 0.6667, 0.3783], ["Si", 0.8333, 0.1667, 0.3783], ["C", 0.1667, 0.6667, 0.3645], ["C", 0.3333, 0.0, 0.3645], ["C", 0.1667, 0.1667, 0.3645], ["C", 0.3333, 0.5, 0.3645], ["C", 0.5, 0.8333, 0.3645], ["C", 0.5, 0.3333, 0.3645], ["C", 0.6667, 0.6667, 0.3645], ["C", 0.8333, 0.0, 0.3645], ["C", 0.6667, 0.1667, 0.3645], ["C", 0.8333, 0.5, 0.3645], ["C", 0.0, 0.8333, 0.3645], ["C", 0.0, 0.3333, 0.3645], ["H", 0.1667, 0.6667, 0.3412], ["H", 0.3333, 0.0, 0.3412], ["H", 0.1667, 0.1667, 0.3412], ["H", 0.3333, 0.5, 0.3412], ["H", 0.5, 0.8333, 0.3412], ["H", 0.5, 0.3333, 0.3412], ["H", 0.6667, 0.6667, 0.3412], ["H", 0.8333, 0.0, 0.3412], ["H", 0.6667, 0.1667, 0.3412], ["H", 0.8333, 0.5, 0.3412], ["H", 0.0, 0.8333, 0.3412], ["H", 0.0, 0.3333, 0.3412], ["Si", 0.0009, 0.5002, 0.9995], ["Si", 0.1719, 0.8333, 0.9991], ["Si", 0.9981, 0.9972, 0.9987], ["Si", 0.1651, 0.3333, 0.001], ["Si", 0.3348, 0.667, 0.0014], ["Si", 0.3335, 0.1665, 0.9992], ["Si", 0.4943, 0.4962, 0.0002], ["Si", 0.6637, 0.8254, 0.0002], ["Si", 0.5037, 0.0026, 0.0001], ["Si", 0.6682, 0.3363, 0.9986], ["Si", 0.8385, 0.6689, 0.9997], ["Si", 0.8336, 0.1626, 0.9972], ["C", 0.1675, 0.6664, 0.014], ["C", 0.3358, 0.0015, 0.0135], ["C", 0.1657, 0.1649, 0.013], ["C", 0.3316, 0.4993, 0.0147], ["C", 0.5013, 0.8344, 0.0141], ["C", 0.4995, 0.3319, 0.0134], ["C", 0.666, 0.6614, 0.0138], ["C", 0.8317, 0.997, 0.0127], ["C", 0.6708, 0.1694, 0.0125], ["C", 0.834, 0.5002, 0.0134], ["C", 0.0045, 0.8354, 0.0133], ["C", 0.9968, 0.3302, 0.0132], ["Si", 0.1665, 0.6666, 0.0549], ["Si", 0.3336, 0.0003, 0.0546], ["Si", 0.1664, 0.1659, 0.0545], ["Si", 0.333, 0.4999, 0.0553], ["Si", 0.5003, 0.8338, 0.055], ["Si", 0.5001, 0.333, 0.0546], ["Si", 0.6666, 0.6655, 0.0548], ["Si", 0.8332, 0.9999, 0.0543], ["Si", 0.668, 0.1676, 0.0542], ["Si", 0.8332, 0.4999, 0.0545], ["Si", 0.001, 0.8339, 0.0545], ["Si", 0.9987, 0.3323, 0.0545], ["C", 0.1667, 0.5, 0.0686], ["C", 0.3333, 0.8333, 0.0686], ["C", 0.1667, 1.0, 0.0686], ["C", 0.3333, 0.3333, 0.0686], ["C", 0.5, 0.6667, 0.0686], ["C", 0.5, 0.1667, 0.0686], ["C", 0.6667, 0.5, 0.0686], ["C", 0.8333, 0.8333, 0.0686], ["C", 0.6667, 1.0, 0.0686], ["C", 0.8333, 0.3333, 0.0686], ["C", 0.0, 0.6667, 0.0686], ["C", 0.0, 0.1667, 0.0686], ["Si", 0.1667, 0.5, 0.1099], ["Si", 0.3333, 0.8333, 0.1099], ["Si", 0.1667, 1.0, 0.1099], ["Si", 0.3333, 0.3333, 0.1099], ["Si", 0.5, 0.6667, 0.1099], ["Si", 0.5, 0.1667, 0.1099], ["Si", 0.6667, 0.5, 0.1099], ["Si", 0.8333, 0.8333, 0.1099], ["Si", 0.6667, 1.0, 0.1099], ["Si", 0.8333, 0.3333, 0.1099], ["Si", 0.0, 0.6667, 0.1099], ["Si", 0.0, 0.1667, 0.1099], ["C", 0.1667, 0.6667, 0.1237], ["C", 0.3333, 0.0, 0.1237], ["C", 0.1667, 0.1667, 0.1237], ["C", 0.3333, 0.5, 0.1237], ["C", 0.5, 0.8333, 0.1237], ["C", 0.5, 0.3333, 0.1237], ["C", 0.6667, 0.6667, 0.1237], ["C", 0.8333, 0.0, 0.1237], ["C", 0.6667, 0.1667, 0.1237], ["C", 0.8333, 0.5, 0.1237], ["C", 0.0, 0.8333, 0.1237], ["C", 0.0, 0.3333, 0.1237], ["Si", 0.1667, 0.6667, 0.1649], ["Si", 0.3333, 0.0, 0.1649], ["Si", 0.1667, 0.1667, 0.1649], ["Si", 0.3333, 0.5, 0.1649], ["Si", 0.5, 0.8333, 0.1649], ["Si", 0.5, 0.3333, 0.1649], ["Si", 0.6667, 0.6667, 0.1649], ["Si", 0.8333, 0.0, 0.1649], ["Si", 0.6667, 0.1667, 0.1649], ["Si", 0.8333, 0.5, 0.1649], ["Si", 0.0, 0.8333, 0.1649], ["Si", 0.0, 0.3333, 0.1649], ["C", 1.0, 0.5, 0.1785], ["C", 0.1667, 0.8333, 0.1785], ["C", 0.0, 0.0, 0.1785], ["C", 0.1667, 0.3333, 0.1785], ["C", 0.3333, 0.6667, 0.1785], ["C", 0.3333, 0.1667, 0.1785], ["C", 0.5, 0.5, 0.1785], ["C", 0.6667, 0.8333, 0.1785], ["C", 0.5, 1.0, 0.1785], ["C", 0.6667, 0.3333, 0.1785], ["C", 0.8333, 0.6667, 0.1785], ["C", 0.8333, 0.1667, 0.1785], ["Si", 1.0, 0.5, 0.2198], ["Si", 0.1667, 0.8333, 0.2198], ["Si", 0.0, 0.0, 0.2198], ["Si", 0.1667, 0.3333, 0.2198], ["Si", 0.3333, 0.6667, 0.2198], ["Si", 0.3333, 0.1667, 0.2198], ["Si", 0.5, 0.5, 0.2198], ["Si", 0.6667, 0.8333, 0.2198], ["Si", 0.5, 1.0, 0.2198], ["Si", 0.6667, 0.3333, 0.2198], ["Si", 0.8333, 0.6667, 0.2198], ["Si", 0.8333, 0.1667, 0.2198], ["C", 0.1667, 0.6667, 0.2336], ["C", 0.3333, 0.0, 0.2336], ["C", 0.1667, 0.1667, 0.2336], ["C", 0.3333, 0.5, 0.2336], ["C", 0.5, 0.8333, 0.2336], ["C", 0.5, 0.3333, 0.2336], ["C", 0.6667, 0.6667, 0.2336], ["C", 0.8333, 0.0, 0.2336], ["C", 0.6667, 0.1667, 0.2336], ["C", 0.8333, 0.5, 0.2336], ["C", 0.0, 0.8333, 0.2336], ["C", 0.0, 0.3333, 0.2336], ["H", 0.1667, 0.6667, 0.2569], ["H", 0.3333, 0.0, 0.2569], ["H", 0.1667, 0.1667, 0.2569], ["H", 0.3333, 0.5, 0.2569], ["H", 0.5, 0.8333, 0.2569], ["H", 0.5, 0.3333, 0.2569], ["H", 0.6667, 0.6667, 0.2569], ["H", 0.8333, 0.0, 0.2569], ["H", 0.6667, 0.1667, 0.2569], ["H", 0.8333, 0.5, 0.2569], ["H", 0.0, 0.8333, 0.2569], ["H", 0.0, 0.3333, 0.2569], ["O", 0.1178, 0.0248, 0.9041], ["O", 0.071, 0.7507, 0.8655], ["O", 0.825, 0.1661, 0.6344], ["La", 0.663, 0.5644, 0.932], ["O", 0.6088, 0.0413, 0.7479], ["O", 0.2196, 0.6358, 0.914], ["O", 0.6635, 0.3422, 0.9627], ["In", 0.1922, 0.0174, 0.6661], ["O", 0.8716, 0.9322, 0.766], ["O", 0.7732, 0.8464, 0.8401], ["O", 0.4286, 0.3887, 0.8148], ["O", 0.3222, 0.9975, 0.7013], ["In", 0.7217, 0.9215, 0.8041], ["O", 0.0977, 0.1994, 0.855], ["O", 0.1879, 0.834, 0.9638], ["O", 0.6488, 0.1524, 0.6857], ["O", 0.8281, 0.6795, 0.6329], ["O", 0.855, 0.4181, 0.8004], ["O", 0.5103, 0.5011, 0.6325], ["La", 0.5789, 0.7542, 0.8721], ["O", 0.9922, 0.996, 0.9625], ["In", 0.0474, 0.8675, 0.7801], ["In", 0.7231, 0.2025, 0.7853], ["O", 0.6641, 0.8534, 0.6333], ["O", 0.7987, 0.3769, 0.7368], ["La", 0.0254, 0.503, 0.7594], ["In", 0.333, 0.1686, 0.7988], ["O", 0.5902, 0.0238, 0.8138], ["O", 0.2876, 0.9828, 0.77], ["In", 0.8908, 0.8767, 0.7214], ["In", 0.5837, 0.9591, 0.6636], ["O", 0.348, 0.1146, 0.8427], ["La", 0.353, 0.8419, 0.8004], ["O", 0.473, 0.487, 0.9649], ["In", 0.1774, 0.8054, 0.7199], ["O", 0.2733, 0.517, 0.8452], ["In", 0.9875, 0.1537, 0.6641], ["O", 0.4979, 0.3009, 0.7135], ["In", 0.3156, 0.5099, 0.9357], ["O", 0.3639, 0.5122, 0.7473], ["O", 0.9877, 0.5028, 0.6348], ["La", 0.9513, 0.3714, 0.9246], ["In", 0.4613, 0.1151, 0.7372], ["O", 0.5109, 0.0104, 0.9644], ["In", 0.5042, 0.3424, 0.6639], ["O", 0.0943, 0.0355, 0.8072], ["In", 0.976, 0.6691, 0.6618], ["O", 0.9773, 0.4486, 0.8618], ["O", 0.3402, 0.1769, 0.6359], ["In", 0.7017, 0.4924, 0.7262], ["O", 0.0075, 0.8483, 0.6874], ["O", 0.0025, 0.5007, 0.9646], ["O", 0.1597, 0.1707, 0.6909], ["In", 0.9372, 0.5896, 0.8334], ["O", 0.1532, 0.3344, 0.6348], ["O", 0.5228, 0.3181, 0.9009], ["O", 0.5754, 0.8993, 0.9094], ["La", 0.6497, 0.6842, 0.6672], ["In", 0.3118, 0.3261, 0.7217], ["In", 0.2012, 0.6436, 0.8693], ["O", 0.0998, 0.6306, 0.6922], ["O", 0.2741, 0.7275, 0.75], ["In", 0.7642, 0.9543, 0.935], ["O", 0.9821, 0.7484, 0.7426], ["O", 0.6887, 0.6822, 0.7196], ["O", 0.8624, 0.5417, 0.9115], ["O", 0.4862, 0.7688, 0.687], ["In", 0.1592, 0.1648, 0.938], ["O", 0.3323, 0.1686, 0.9629], ["La", 0.3354, 0.3333, 0.8687], ["O", 0.4807, 0.0026, 0.6324], ["In", 0.796, 0.1723, 0.7181], ["O", 0.9684, 0.3169, 0.6865], ["O", 0.3629, 0.9907, 0.9115], ["O", 0.0111, 0.012, 0.6351], ["La", 0.0191, 0.9588, 0.858], ["In", 0.0347, 0.1645, 0.7777], ["La", 0.232, 0.5274, 0.6707], ["O", 0.396, 0.8176, 0.8536], ["O", 0.1636, 0.3347, 0.9653], ["In", 0.732, 0.3976, 0.8798], ["O", 0.1749, 0.3304, 0.9101], ["In", 0.8097, 0.3337, 0.6619], ["O", 0.4716, 0.5589, 0.9022], ["La", 0.4949, 0.0546, 0.8687], ["O", 0.1552, 0.8396, 0.6354], ["O", 0.5103, 0.74, 0.7914], ["La", 0.0362, 0.7917, 0.9241], ["La", 0.509, 0.7559, 0.7367], ["O", 0.3448, 0.6701, 0.9658], ["O", 0.419, 0.466, 0.6851], ["O", 0.8772, 0.1483, 0.8089], ["In", 0.5091, 0.1763, 0.9359], ["O", 0.6515, 0.3264, 0.633], ["O", 0.1325, 0.402, 0.7928], ["In", 0.0389, 0.3319, 0.8347], ["O", 0.9296, 0.245, 0.753], ["O", 0.8162, 0.9961, 0.6957], ["In", 0.3784, 0.835, 0.9359], ["O", 0.6525, 0.8016, 0.9653], ["O", 0.2321, 0.2079, 0.7602], ["In", 0.3568, 0.5112, 0.7942], ["O", 0.5443, 0.2442, 0.7787], ["O", 0.7513, 0.4966, 0.68], ["O", 0.0829, 0.7121, 0.8011], ["O", 0.7183, 0.2163, 0.8991], ["O", 0.3346, 0.6701, 0.6328], ["O", 0.8001, 0.8172, 0.9067], ["In", 0.6558, 0.4762, 0.7947], ["O", 0.8528, 0.6807, 0.9646], ["O", 0.7184, 0.5064, 0.8442], ["O", 0.8356, 0.1532, 0.9605]]}, "structure_after_r2scan": {"lattice_angstrom": [[9.228, 5.328, 0.0], [-9.228, 5.328, 0.0], [0.0, 0.0, 45.821]], "sites_fractional": [["Si", 0.9971, 0.4984, 0.5984], ["Si", 0.1647, 0.833, 0.5986], ["Si", 0.001, 0.9997, 0.5987], ["Si", 0.1647, 0.3331, 0.5986], ["Si", 0.3334, 0.67, 0.5983], ["Si", 0.3325, 0.1681, 0.5981], ["Si", 0.5006, 0.5027, 0.5975], ["Si", 0.6637, 0.8386, 0.5983], ["Si", 0.4956, 0.0022, 0.5973], ["Si", 0.6627, 0.3317, 0.5976], ["Si", 0.8324, 0.6694, 0.5978], ["Si", 0.8318, 0.1659, 0.5981], ["C", 0.1642, 0.6662, 0.585], ["C", 0.3289, 0.0007, 0.5842], ["C", 0.166, 0.1674, 0.5848], ["C", 0.3321, 0.501, 0.585], ["C", 0.4982, 0.8361, 0.584], ["C", 0.4983, 0.3341, 0.5843], ["C", 0.6661, 0.671, 0.5846], ["C", 0.8342, 0.0008, 0.5849], ["C", 0.6662, 0.1673, 0.5842], ["C", 0.831, 0.5001, 0.5849], ["C", 0.9997, 0.8341, 0.5844], ["C", 0.9984, 0.3333, 0.5846], ["Si", 0.166, 0.6665, 0.5435], ["Si", 0.332, 0.9998, 0.5431], ["Si", 0.1665, 0.1667, 0.5434], ["Si", 0.3329, 0.5, 0.5435], ["Si", 0.4997, 0.8337, 0.5431], ["Si", 0.4994, 0.3331, 0.5431], ["Si", 0.6666, 0.6678, 0.5433], ["Si", 0.8337, 0.0, 0.5434], ["Si", 0.6669, 0.1668, 0.5431], ["Si", 0.833, 0.4999, 0.5433], ["Si", 0.0001, 0.8337, 0.5433], ["Si", 0.9997, 0.3333, 0.5433], ["C", 0.1667, 0.5, 0.5295], ["C", 0.3333, 0.8333, 0.5295], ["C", 0.1667, 1.0, 0.5295], ["C", 0.3333, 0.3333, 0.5295], ["C", 0.5, 0.6667, 0.5295], ["C", 0.5, 0.1667, 0.5295], ["C", 0.6667, 0.5, 0.5295], ["C", 0.8333, 0.8333, 0.5295], ["C", 0.6667, 1.0, 0.5295], ["C", 0.8333, 0.3333, 0.5295], ["C", 0.0, 0.6667, 0.5295], ["C", 0.0, 0.1667, 0.5295], ["Si", 0.1667, 0.5, 0.4882], ["Si", 0.3333, 0.8333, 0.4882], ["Si", 0.1667, 1.0, 0.4882], ["Si", 0.3333, 0.3333, 0.4882], ["Si", 0.5, 0.6667, 0.4882], ["Si", 0.5, 0.1667, 0.4882], ["Si", 0.6667, 0.5, 0.4882], ["Si", 0.8333, 0.8333, 0.4882], ["Si", 0.6667, 1.0, 0.4882], ["Si", 0.8333, 0.3333, 0.4882], ["Si", 0.0, 0.6667, 0.4882], ["Si", 0.0, 0.1667, 0.4882], ["C", 0.1667, 0.6667, 0.4744], ["C", 0.3333, 0.0, 0.4744], ["C", 0.1667, 0.1667, 0.4744], ["C", 0.3333, 0.5, 0.4744], ["C", 0.5, 0.8333, 0.4744], ["C", 0.5, 0.3333, 0.4744], ["C", 0.6667, 0.6667, 0.4744], ["C", 0.8333, 0.0, 0.4744], ["C", 0.6667, 0.1667, 0.4744], ["C", 0.8333, 0.5, 0.4744], ["C", 0.0, 0.8333, 0.4744], ["C", 0.0, 0.3333, 0.4744], ["Si", 0.1667, 0.6667, 0.4332], ["Si", 0.3333, 0.0, 0.4332], ["Si", 0.1667, 0.1667, 0.4332], ["Si", 0.3333, 0.5, 0.4332], ["Si", 0.5, 0.8333, 0.4332], ["Si", 0.5, 0.3333, 0.4332], ["Si", 0.6667, 0.6667, 0.4332], ["Si", 0.8333, 0.0, 0.4332], ["Si", 0.6667, 0.1667, 0.4332], ["Si", 0.8333, 0.5, 0.4332], ["Si", 0.0, 0.8333, 0.4332], ["Si", 0.0, 0.3333, 0.4332], ["C", 1.0, 0.5, 0.4196], ["C", 0.1667, 0.8333, 0.4196], ["C", 0.0, 0.0, 0.4196], ["C", 0.1667, 0.3333, 0.4196], ["C", 0.3333, 0.6667, 0.4196], ["C", 0.3333, 0.1667, 0.4196], ["C", 0.5, 0.5, 0.4196], ["C", 0.6667, 0.8333, 0.4196], ["C", 0.5, 1.0, 0.4196], ["C", 0.6667, 0.3333, 0.4196], ["C", 0.8333, 0.6667, 0.4196], ["C", 0.8333, 0.1667, 0.4196], ["Si", 1.0, 0.5, 0.3783], ["Si", 0.1667, 0.8333, 0.3783], ["Si", 0.0, 0.0, 0.3783], ["Si", 0.1667, 0.3333, 0.3783], ["Si", 0.3333, 0.6667, 0.3783], ["Si", 0.3333, 0.1667, 0.3783], ["Si", 0.5, 0.5, 0.3783], ["Si", 0.6667, 0.8333, 0.3783], ["Si", 0.5, 1.0, 0.3783], ["Si", 0.6667, 0.3333, 0.3783], ["Si", 0.8333, 0.6667, 0.3783], ["Si", 0.8333, 0.1667, 0.3783], ["C", 0.1667, 0.6667, 0.3645], ["C", 0.3333, 0.0, 0.3645], ["C", 0.1667, 0.1667, 0.3645], ["C", 0.3333, 0.5, 0.3645], ["C", 0.5, 0.8333, 0.3645], ["C", 0.5, 0.3333, 0.3645], ["C", 0.6667, 0.6667, 0.3645], ["C", 0.8333, 0.0, 0.3645], ["C", 0.6667, 0.1667, 0.3645], ["C", 0.8333, 0.5, 0.3645], ["C", 0.0, 0.8333, 0.3645], ["C", 0.0, 0.3333, 0.3645], ["H", 0.1667, 0.6667, 0.3412], ["H", 0.3333, 0.0, 0.3412], ["H", 0.1667, 0.1667, 0.3412], ["H", 0.3333, 0.5, 0.3412], ["H", 0.5, 0.8333, 0.3412], ["H", 0.5, 0.3333, 0.3412], ["H", 0.6667, 0.6667, 0.3412], ["H", 0.8333, 0.0, 0.3412], ["H", 0.6667, 0.1667, 0.3412], ["H", 0.8333, 0.5, 0.3412], ["H", 0.0, 0.8333, 0.3412], ["H", 0.0, 0.3333, 0.3412], ["Si", 0.0015, 0.5004, 0.9995], ["Si", 0.1733, 0.8331, 0.9997], ["Si", 0.9975, 0.9961, 0.9991], ["Si", 0.1652, 0.3335, 0.0007], ["Si", 0.3345, 0.6659, 0.0015], ["Si", 0.3333, 0.166, 0.0002], ["Si", 0.4962, 0.4963, 0.0004], ["Si", 0.6628, 0.8255, 0.0001], ["Si", 0.5039, 0.0016, 0.0009], ["Si", 0.6682, 0.335, 0.9992], ["Si", 0.8391, 0.6687, 0.0], ["Si", 0.8343, 0.1627, 0.9976], ["C", 0.1679, 0.6658, 0.014], ["C", 0.3364, 0.0015, 0.0137], ["C", 0.1651, 0.1647, 0.0128], ["C", 0.3323, 0.4985, 0.0144], ["C", 0.5008, 0.8334, 0.0141], ["C", 0.4999, 0.3316, 0.0135], ["C", 0.6669, 0.6622, 0.0136], ["C", 0.8315, 0.9963, 0.0126], ["C", 0.6711, 0.1688, 0.0126], ["C", 0.8343, 0.4999, 0.0133], ["C", 0.0051, 0.835, 0.0132], ["C", 0.9976, 0.3303, 0.0131], ["Si", 0.1666, 0.6664, 0.0549], ["Si", 0.3337, 0.0003, 0.0549], ["Si", 0.1661, 0.1659, 0.0547], ["Si", 0.3329, 0.4997, 0.0553], ["Si", 0.5001, 0.8335, 0.0551], ["Si", 0.5002, 0.333, 0.0548], ["Si", 0.6666, 0.6654, 0.0548], ["Si", 0.833, 0.9996, 0.0544], ["Si", 0.6682, 0.1675, 0.0545], ["Si", 0.8332, 0.4998, 0.0546], ["Si", 0.0011, 0.8338, 0.0547], ["Si", 0.9988, 0.3324, 0.0545], ["C", 0.1667, 0.5, 0.0686], ["C", 0.3333, 0.8333, 0.0686], ["C", 0.1667, 1.0, 0.0686], ["C", 0.3333, 0.3333, 0.0686], ["C", 0.5, 0.6667, 0.0686], ["C", 0.5, 0.1667, 0.0686], ["C", 0.6667, 0.5, 0.0686], ["C", 0.8333, 0.8333, 0.0686], ["C", 0.6667, 1.0, 0.0686], ["C", 0.8333, 0.3333, 0.0686], ["C", 0.0, 0.6667, 0.0686], ["C", 0.0, 0.1667, 0.0686], ["Si", 0.1667, 0.5, 0.1099], ["Si", 0.3333, 0.8333, 0.1099], ["Si", 0.1667, 1.0, 0.1099], ["Si", 0.3333, 0.3333, 0.1099], ["Si", 0.5, 0.6667, 0.1099], ["Si", 0.5, 0.1667, 0.1099], ["Si", 0.6667, 0.5, 0.1099], ["Si", 0.8333, 0.8333, 0.1099], ["Si", 0.6667, 1.0, 0.1099], ["Si", 0.8333, 0.3333, 0.1099], ["Si", 0.0, 0.6667, 0.1099], ["Si", 0.0, 0.1667, 0.1099], ["C", 0.1667, 0.6667, 0.1237], ["C", 0.3333, 0.0, 0.1237], ["C", 0.1667, 0.1667, 0.1237], ["C", 0.3333, 0.5, 0.1237], ["C", 0.5, 0.8333, 0.1237], ["C", 0.5, 0.3333, 0.1237], ["C", 0.6667, 0.6667, 0.1237], ["C", 0.8333, 0.0, 0.1237], ["C", 0.6667, 0.1667, 0.1237], ["C", 0.8333, 0.5, 0.1237], ["C", 0.0, 0.8333, 0.1237], ["C", 0.0, 0.3333, 0.1237], ["Si", 0.1667, 0.6667, 0.1649], ["Si", 0.3333, 0.0, 0.1649], ["Si", 0.1667, 0.1667, 0.1649], ["Si", 0.3333, 0.5, 0.1649], ["Si", 0.5, 0.8333, 0.1649], ["Si", 0.5, 0.3333, 0.1649], ["Si", 0.6667, 0.6667, 0.1649], ["Si", 0.8333, 0.0, 0.1649], ["Si", 0.6667, 0.1667, 0.1649], ["Si", 0.8333, 0.5, 0.1649], ["Si", 0.0, 0.8333, 0.1649], ["Si", 0.0, 0.3333, 0.1649], ["C", 1.0, 0.5, 0.1785], ["C", 0.1667, 0.8333, 0.1785], ["C", 0.0, 0.0, 0.1785], ["C", 0.1667, 0.3333, 0.1785], ["C", 0.3333, 0.6667, 0.1785], ["C", 0.3333, 0.1667, 0.1785], ["C", 0.5, 0.5, 0.1785], ["C", 0.6667, 0.8333, 0.1785], ["C", 0.5, 1.0, 0.1785], ["C", 0.6667, 0.3333, 0.1785], ["C", 0.8333, 0.6667, 0.1785], ["C", 0.8333, 0.1667, 0.1785], ["Si", 1.0, 0.5, 0.2198], ["Si", 0.1667, 0.8333, 0.2198], ["Si", 0.0, 0.0, 0.2198], ["Si", 0.1667, 0.3333, 0.2198], ["Si", 0.3333, 0.6667, 0.2198], ["Si", 0.3333, 0.1667, 0.2198], ["Si", 0.5, 0.5, 0.2198], ["Si", 0.6667, 0.8333, 0.2198], ["Si", 0.5, 1.0, 0.2198], ["Si", 0.6667, 0.3333, 0.2198], ["Si", 0.8333, 0.6667, 0.2198], ["Si", 0.8333, 0.1667, 0.2198], ["C", 0.1667, 0.6667, 0.2336], ["C", 0.3333, 0.0, 0.2336], ["C", 0.1667, 0.1667, 0.2336], ["C", 0.3333, 0.5, 0.2336], ["C", 0.5, 0.8333, 0.2336], ["C", 0.5, 0.3333, 0.2336], ["C", 0.6667, 0.6667, 0.2336], ["C", 0.8333, 0.0, 0.2336], ["C", 0.6667, 0.1667, 0.2336], ["C", 0.8333, 0.5, 0.2336], ["C", 0.0, 0.8333, 0.2336], ["C", 0.0, 0.3333, 0.2336], ["H", 0.1667, 0.6667, 0.2569], ["H", 0.3333, 0.0, 0.2569], ["H", 0.1667, 0.1667, 0.2569], ["H", 0.3333, 0.5, 0.2569], ["H", 0.5, 0.8333, 0.2569], ["H", 0.5, 0.3333, 0.2569], ["H", 0.6667, 0.6667, 0.2569], ["H", 0.8333, 0.0, 0.2569], ["H", 0.6667, 0.1667, 0.2569], ["H", 0.8333, 0.5, 0.2569], ["H", 0.0, 0.8333, 0.2569], ["H", 0.0, 0.3333, 0.2569], ["O", 0.1312, 0.0255, 0.9045], ["O", 0.0939, 0.7606, 0.8641], ["O", 0.8312, 0.1622, 0.6342], ["La", 0.6729, 0.5511, 0.9323], ["O", 0.6241, 0.0244, 0.7472], ["O", 0.2443, 0.639, 0.9126], ["O", 0.6624, 0.3393, 0.9629], ["In", 0.1993, 0.0053, 0.6637], ["O", 0.8921, 0.9257, 0.7669], ["O", 0.7863, 0.8417, 0.8395], ["O", 0.452, 0.3958, 0.8139], ["O", 0.3469, 0.9681, 0.6941], ["In", 0.741, 0.9244, 0.804], ["O", 0.1272, 0.1975, 0.8531], ["O", 0.194, 0.8363, 0.9641], ["O", 0.6517, 0.1263, 0.6881], ["O", 0.8344, 0.6762, 0.6335], ["O", 0.8541, 0.4298, 0.7996], ["O", 0.5116, 0.5066, 0.6332], ["La", 0.5959, 0.7507, 0.8729], ["O", 0.9907, 0.994, 0.9623], ["In", 0.0825, 0.8698, 0.779], ["In", 0.7444, 0.2041, 0.7803], ["O", 0.6572, 0.8485, 0.6342], ["O", 0.8027, 0.3618, 0.7392], ["La", 0.042, 0.5027, 0.758], ["In", 0.3513, 0.1638, 0.7956], ["O", 0.6178, 0.034, 0.8108], ["O", 0.313, 0.9814, 0.7642], ["In", 0.9099, 0.8584, 0.723], ["In", 0.5355, 0.9257, 0.6632], ["O", 0.4179, 0.1486, 0.839], ["La", 0.3855, 0.8531, 0.7975], ["O", 0.4806, 0.4862, 0.9645], ["In", 0.1957, 0.7952, 0.718], ["O", 0.3012, 0.5181, 0.8446], ["In", 0.9984, 0.1465, 0.6622], ["O", 0.5043, 0.2836, 0.7106], ["In", 0.3308, 0.51, 0.9358], ["O", 0.3904, 0.4936, 0.7506], ["O", 0.9896, 0.4911, 0.6349], ["La", 0.9706, 0.3661, 0.9266], ["In", 0.4935, 0.0973, 0.7273], ["O", 0.5134, 0.0092, 0.9649], ["In", 0.4971, 0.3392, 0.6609], ["O", 0.1242, 0.0267, 0.8085], ["In", 0.9855, 0.6557, 0.6612], ["O", 0.009, 0.4625, 0.8592], ["O", 0.3366, 0.1738, 0.6348], ["In", 0.7088, 0.469, 0.7226], ["O", 0.0327, 0.8364, 0.689], ["O", 0.0055, 0.5022, 0.9646], ["O", 0.1766, 0.1634, 0.6894], ["In", 0.9673, 0.6017, 0.8326], ["O", 0.1579, 0.3287, 0.6344], ["O", 0.5494, 0.3088, 0.9006], ["O", 0.5935, 0.9005, 0.9091], ["La", 0.6701, 0.6912, 0.6668], ["In", 0.3235, 0.3128, 0.7219], ["In", 0.2267, 0.6524, 0.8681], ["O", 0.1053, 0.6087, 0.6934], ["O", 0.2893, 0.7118, 0.7484], ["In", 0.7813, 0.9506, 0.9359], ["O", 0.0029, 0.7364, 0.7437], ["O", 0.7071, 0.6633, 0.721], ["O", 0.882, 0.5386, 0.9118], ["O", 0.4868, 0.7516, 0.6884], ["In", 0.1614, 0.1634, 0.9386], ["O", 0.3305, 0.1665, 0.9635], ["La", 0.3583, 0.3292, 0.8696], ["O", 0.4792, 0.0121, 0.6319], ["In", 0.814, 0.1399, 0.7166], ["O", 0.9688, 0.2966, 0.6865], ["O", 0.38, 0.9895, 0.911], ["O", 0.0126, 0.9997, 0.6348], ["La", 0.0246, 0.9527, 0.8596], ["In", 0.0481, 0.1582, 0.7784], ["La", 0.242, 0.5179, 0.6693], ["O", 0.4187, 0.8214, 0.8511], ["O", 0.1643, 0.3355, 0.9646], ["In", 0.7618, 0.3969, 0.8798], ["O", 0.1904, 0.3301, 0.9093], ["In", 0.8063, 0.3134, 0.6613], ["O", 0.4863, 0.5483, 0.9015], ["La", 0.5264, 0.0571, 0.8699], ["O", 0.1576, 0.8292, 0.6348], ["O", 0.5304, 0.7396, 0.7911], ["La", 0.0463, 0.7884, 0.9257], ["La", 0.5232, 0.7304, 0.7368], ["O", 0.3438, 0.6653, 0.9656], ["O", 0.4315, 0.4636, 0.6871], ["O", 0.9004, 0.1511, 0.8095], ["In", 0.4999, 0.1684, 0.9384], ["O", 0.6507, 0.3217, 0.6336], ["O", 0.144, 0.4043, 0.7926], ["In", 0.0638, 0.3313, 0.8357], ["O", 0.9386, 0.235, 0.7529], ["O", 0.8353, 0.9704, 0.6965], ["In", 0.3977, 0.8347, 0.9361], ["O", 0.6486, 0.8034, 0.965], ["O", 0.2346, 0.1895, 0.7592], ["In", 0.3686, 0.516, 0.7969], ["O", 0.5633, 0.2516, 0.7765], ["O", 0.7721, 0.4883, 0.6791], ["O", 0.1143, 0.7094, 0.7997], ["O", 0.7667, 0.2153, 0.8911], ["O", 0.3386, 0.6785, 0.6336], ["O", 0.8139, 0.8127, 0.9065], ["In", 0.6526, 0.4188, 0.8067], ["O", 0.8555, 0.6818, 0.9645], ["O", 0.7461, 0.5198, 0.8463], ["O", 0.8403, 0.155, 0.9606]]}, "definitions": "The barrier for holes is the channel's valence edge less the insulator's, and that for electrons is the insulator's conduction edge less the channel's. By our own rule, the glass's valence edge passes over one filled level for every 20 anions, which in oxides usually puts it 0.2 to 0.7 eV under the highest, and with nitrogen can put it further. Its conduction edge passes over up to as many empty levels that are spread over fewer than ten atoms.", "run_times": ["r²SCAN and HSE06 on the channel's crystal (8 atoms): 8 s on 16 vCPUs (Intel Xeon).", "melt, quench and vibrations of the glass with PET-MAD, 6 runs (110 atoms): 1,729 to 2,575 s each on 4 vCPUs (AMD EPYC).", "r²SCAN relaxation of the glass in the DFT code, 6 runs (110 atoms): 214 to 796 s each on 16 vCPUs (AMD EPYC, Intel Xeon).", "levels of the glass in the DFT code, once with HSE06 and twice with dielectric-dependent PBE0, 6 runs (110 atoms): 312 to 891 s each on 16 vCPUs (AMD EPYC, Intel Xeon).", "melt and quench of the insulator on the channel with PET-MAD, 10 runs (280 atoms): 978 to 2,287 s each on 16 vCPUs (AMD EPYC).", "r²SCAN relaxation of the stack in the DFT code, 10 runs (376 atoms): 266 to 1,070 s each on 16 vCPUs (AMD EPYC, Intel Xeon)."]}